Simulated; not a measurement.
{"formula": "Cs3Ca4F12", "space_group": "Im-3m", "property": "optical response and colour of a metal", "method": {"name": "r²SCAN", "program": "dft", "known_error": "In our tests on 21 metals, its reflectance near 633 nm missed the measured one by 4 percentage points in the median, but by 19 to 28 in copper, TiN and AuAl₂, and in an earlier test by 38 in VN."}, "notes": ["The spectrum is that of independent particles, without local fields or spin–orbit coupling. The free electrons' damping isn't calculated, but taken as 0.1 eV. The transitions between bands are smeared by 0.1 eV, and their lifetimes, which would smooth peaks and dips, are left out.", "A reflectance is a flat surface's at normal incidence, and the colour is that of its mirror reflection in daylight. They and ε are means over polarisations. The film is free-standing and has that mean ε, and the sunlight is AM1.5G. The sphere is far smaller than the wavelength, and a value for a range is a mean over photon energy.", "These are the figures of the magnetic order that is given, and can change much with that order. The plasma energy and colour can be far off if the moments are false.", "The lowest plasmon is taken as the first energy at which ε₁ rises through zero with an ε₂ under 2, or under 5 if that zero is sharp. The strongest peak of energy loss can lie far higher.", "The remaining notes are on the crystal's structure and ground state.", "r²SCAN can give a metal moments that are too large, or that the real one lacks, and can choose the wrong order."], "caution": "The crystal's structure or ground state is in some doubt; see the notes after the results.", "structure": {"cell": {"a": 9.037}, "sites": [["Cs", "6b", 0, 0.5, 0.5], ["Ca", "8c", 0.25, 0.25, 0.25], ["F", "24h", 0, 0.258, 0.258]], "relaxed_in": "r²SCAN", "starting_structure": "a calculated one from the Alexandria database"}, "values": {"unscreened_plasma_energy_of_free_electrons_eV": 0.59, "lowest_plasmon_eV": 0.59, "interband_onset_eV": null, "width_of_clear_window_above_plasmon_eV": 9.28, "reflectance_percent": {"450 nm": 3, "550 nm": 3, "633 nm": 3, "650 nm": 3}, "permittivity_at_633_nm": {"ε1": 2.0, "ε2": 0.0}, "interband_ε2": {"0.5 eV": 0.81, "0.75 eV": 0.46, "1 eV": 0.15, "1.25 eV": 0.06, "1.5 eV": 0.02, "2 eV": 0.0, "3 eV": 0.0, "5 eV": 0.0}, "colour_CIELAB": {"L*": 20, "a*": -1, "b*": -2, "C*": 2}, "sunlight_absorbed_by_an_opaque_piece_percent": 96, "daylight_through_a_10_nm_film_percent": 100, "absorption_of_a_small_sphere_in_water_um2_per_um3": {"400 to 700 nm": 0.02, "700 to 1350 nm": 0.38}, "mean_interband_ε2_from_800_to_2500_nm": 0.23}, "ground_state": {"method": "r²SCAN", "program": "dft", "energy_above_hull_meV_per_atom": 80, "magnetic_order": "ferromagnetic", "kind_of_order_is_decided_in_this_method": false}, "notes_on_the_results": {"notes": ["With the transitions between bands, the lowest plasmon lies at 0.59 eV, where the mean ε₁ rises through zero and ε₂, with the free electrons' part, is 0.62.", "The mean ε₂ of the transitions between bands is already over 1 at 0.3 eV, the lowest energy that is looked at, so no onset is given. But it falls under 1 higher up. Counting only energies below 5 eV, it stays there longest from 0.44 eV, and that stretch ends at 9.87 eV. It stays under 1 from the plasmon up to 9.87 eV, which is a clear window of 9.28 eV.", "Between 0.5 and 5 eV, a small sphere of it in water absorbs with its most prominent peak at 4.32 eV, where its cross-section for each volume is 0.99 μm² per μm³ and ε is 2.2 + 0.07i. The sphere's plasmon needs ε₁ near −3.5 and a small ε₂.", "The remaining notes are on the crystal's structure and ground state.", "The magnetic order is undecided, since a rougher run with opposed spins, which are slight within the atomic spheres, ended near or below parallel spins and wasn't followed up.", "The crystal's carriers and moments are those of holes in its anions' p bands. A functional without exact exchange spreads such holes too far, and so can a hybrid on the same symmetric structure. A real crystal would probably trap them, on single anions or in bonds between two, and not be a magnetic metal."]}, "run_times": {"this_property": ["r²SCAN single point with independent-particle optics (19 atoms, 7×7×7 k-mesh, 203 bands, k·p interpolation between the k-points, spin-polarised): 1.7 min on 16 vCPUs (Intel Xeon)."]}}